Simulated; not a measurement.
{"formula": "CsNbB2O6", "space_group": "Pmn2_1", "property": "point defect", "of": {"defect": "N on O's site", "site": ["O", "2a", 0, 0.937, 0.3889]}, "method": {"name": "r²SCAN supercell at one k-point, searched from several starting structures in PBEsol, corrected for its size, and set against HSE06's band edges", "program": "VASP 6.6.1, with our DFT code for the band edges and the permittivity, and pydefect 0.10.1 for the correction", "known_error": "Twenty-four acceptors' levels were 0.26 eV from measured ones on average, and mostly too deep; formation energies were 0.5 eV off for Schottky and Frenkel pairs, nearly all in halides, and a like calculation of neutral oxygen vacancies was 0.8 eV off."}, "notes": ["The remaining notes are on the crystal's structure and ground state.", "In a wide-gap oxide of Ti, V, Nb, Ta, Mo or W, the gap in r²SCAN is typically 0 to 15% below the measured edge of absorption, by our tests."], "caution": "Some of these results are doubtful; see the notes after them.", "values": {"stable_charges": null, "transition_levels": null, "formation_energy_with_fermi_level_at_valence_band_top_eV": null, "formation_energy_with_fermi_level_in_mid_gap_eV": null}, "structure": {"cell": {"a": 7.579, "b": 3.996, "c": 9.766}, "sites": [["Cs", "2a", 0, 0.0305, 0], ["Nb", "2a", 0, 0.3859, 0.3897], ["B", "4b", 0.1632, 0.5111, 0.678], ["O", "2a", 0, 0.5346, 0.7439], ["O", "2a", 0, 0.937, 0.3889], ["O", "4b", 0.1765, 0.4408, 0.5429], ["O", "4b", 0.191, 0.4346, 0.2551]], "relaxed_in": "r²SCAN", "starting_structure": "a measured one from the Crystallography Open Database"}, "ground_state": {"method": "r²SCAN", "program": "our DFT code", "energy_above_hull_meV_per_atom": 0, "magnetic_order": "none"}, "notes_on_the_results": {"notes": ["Charges from +3 to −1 were calculated, in a supercell of 80 atoms whose images lie 11.0 Å apart. There, at one mean-value k-point, away from Γ, VASP relaxed 21 defect structures with PBEsol, and then, with r²SCAN, the best at each charge that the defect held. A relaxation stops, often at its first step in the second functional, once it is predicted to gain under 4 meV more in the first or 8 meV in the second, and that gain is counted. One that runs out of steps may have up to 50 meV left. The size correction (after Kumagai and Oba) uses a static permittivity of 8.4 to 10.6 by axis. Of three sites it is on the one that is lowest at a charge of −1, by 0.00 and 0.01 eV in PBEsol. Its other charges were started only there, and on another site its levels may differ. Of the four sites that O has, only three were calculated.", "The band edges are HSE06's, by our DFT code, 4.8 eV apart. Aligned by the mean electrostatic potential, HSE06's valence-band top lies 0.74 eV below r²SCAN's, and its conduction-band bottom 0.27 eV above r²SCAN's, whose gap is 3.81 eV with the supercell's settings. Unless it is said below, a deep level stays put while those edges move, so its depth changes by that edge's shift.", "The defect's levels aren't settled, since at a charge of +2 the whole cell rearranged. Started from the same rearrangement, the perfect supercell gains nothing that matters in PBEsol, so the rearrangement is the defect's own, and reaches too far for this cell.", "The study goes on without counting those runs of the defect, so none of the numbers below is settled. That leaves no calculated state at a charge of +2, though one there may be stable. It may lie far lower, so any formation energy below may be far too high, and any charge beyond those that were calculated is a guess. As the Fermi level rises through the gap, the defect's charge goes from +3 to +1, then 0, then −1. (+3/+1) isn't settled: at a charge of +2, a state that holds its electron may be missing. Whatever that state's energy, the charges +3 and +1 cross 1.47 eV above the valence-band top and 3.34 eV below the conduction-band bottom. The charge of +1 may not be stable at all, since the state at a charge of +2 may lie lower. (+1/0) lies 2.08 eV above the valence-band top and 2.73 eV below the conduction-band bottom. (0/−1) lies 2.23 eV above the valence-band top and 2.59 eV below the conduction-band bottom. A missing state could only deepen the acceptor level.", "At a charge of −1, it has 2 Nb at 1.81 to 2.07 Å, where O had 2 Nb at 1.79 to 2.20 Å. At a charge of 0, with one unpaired electron and 70% of the atoms' spin on one N, it has 2 Nb at 1.92 to 2.17 Å, where O had 2 Nb at 1.79 to 2.20 Å. At a charge of +1, with two unpaired electrons and 76% of the atoms' spin on one N, it has 2 Nb at 2.19 Å, where O had 2 Nb at 1.79 to 2.20 Å. At a charge of +3, it has 2 O at 1.48 Å, where O had 1 Nb at 1.79 Å (of which 1 Nb is now 2.78 Å away), and lies 0.9 Å off the site, and 2 O atoms have moved 1.0 Å towards the defect's site.", "Formation energy, not settled: 2.70 eV with the Fermi level in mid-gap (−2.15 eV at the valence-band top and 0.29 eV at the conduction-band bottom), under the conditions of growth that favour the defect most, with chemical potentials, counted from the elements at 0 K, of −1.03 eV for N and −3.34 eV for O, in equilibrium with N₂ gas at 1000 K and 1 bar, solid BN from the Materials Project and solid CsNbO₃ from the Materials Project. Where the energy is below zero, the defect would form until it had moved the Fermi level.", "At a charge of 0 the defect can capture an electron from the conduction-band bottom, which frees 2.59 eV. Its luminescence isn't settled, since its levels aren't, so these numbers are only for information. The atoms then move, by 4.9 amu^½ Å in mass-weighted distance, and give 1.18 eV to phonons, so the emission peaks at 1.41 eV. Of that relaxation, 0.38 eV is the correction for the cell's size, mostly for the ions' polarisation beyond it. The motion and its forces are only those within the cell. By the forces that set off that motion, the phonons' mean energy is 83 meV, and so the Huang–Rhys factor is 14. That makes the band 0.74 eV wide at half its height in the cold, and 0.77 eV at 300 K. The two states' parabolas cross 0.42 eV up, which is the classical barrier to capture without light. Any error in HSE06's gap passes into these energies.", "These further numbers aren't settled. A state at a charge of +2 isn't counted, since the whole cell rearranged. If it is counted, then by r²SCAN's own states, at +3, +2, +1, 0 and −1, (+3/+2) lies 1.13 eV above the valence-band top, and (+2/+1) lies 1.82 eV above the valence-band top.", "No charge more positive than +3 was calculated, though it may reach one, so a level may be missing, and the formation energy too high. Each charge's spin was chosen at a k-point that splits degenerate levels, and in PBEsol unless another came close there, so a higher one may be the true one. Only the nearest neighbours are listed, so longer bonds may be left out."]}, "run_times": {"this_property": ["Our DFT code, r²SCAN single point (20 atoms, 36 k-points): 16 s on 4 vCPUs (Intel Xeon).", "Our DFT code, HSE06 single point with band energies (20 atoms, 20 k-points, bands at 4 k-points): 45 s on 16 vCPUs (AMD EPYC).", "Our DFT code, r²SCAN single point with band energies (20 atoms, 72 k-points, bands at 4 k-points): 23 s on 4 vCPUs (AMD EPYC).", "Our DFT code, r²SCAN DFPT Γ-point phonons, permittivity and Born charges with their ground state (20 atoms, 36 k-points, further k-points of its own for the field's response): 57 s on 16 vCPUs (AMD EPYC).", "pydefect, finite-size charge corrections, 30 runs: 2 to 5 s each on 4 vCPUs, summing to 75 s.", "Its runs, timed or not, include those on the perfect crystal, and any on an element, but not those behind its hull of competing phases."]}}